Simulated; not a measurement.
{"formula": "La2Au4ZnAl3", "space_group": "P-4m2", "property": "Bader charges", "method": {"name": "r²SCAN, with Bader's analysis of the density", "program": "our DFT code", "known_error": "In our tests on over 100 crystals, our DFT code's and VASP's mean charges of an element differed by 0.01 e in the median, and by about 0.3 e at most, in perchlorates, where our DFT code's match a calculation with all the electrons."}, "notes": ["Sites are numbered by element in the order of the structure's list, and are given only where an element's atoms differ by 0.05 e or more.", "A Bader charge is not an oxidation state: in a salt it's usually smaller, and in an alloy it also counts how the atoms share the space.", "Our own script averages the atoms' charges, and gives any maximum of the density on a bond between two like atoms of a non-metal or metalloid to those atoms.", "Electrons between the atoms, as in an electride, count as an atom's unless the density has a maximum there.", "The values leave out spin–orbit coupling."], "structure": {"cell": {"a": 4.471, "c": 10.401}, "sites": [["La", "2g", 0, 0.5, 0.2533], ["Au", "1a", 0, 0, 0], ["Au", "1b", 0.5, 0.5, 0], ["Au", "2g", 0, 0.5, 0.6302], ["Zn", "1c", 0.5, 0.5, 0.5], ["Al", "1d", 0, 0, 0.5], ["Al", "2g", 0, 0.5, 0.8724]], "relaxed_in": "r²SCAN", "starting_structure": "a calculated one from the Alexandria database"}, "values": {"mean_charges_e": {"La": 1.62, "Au": -2.04, "Zn": 0.22, "Al": 1.57}, "charges_of_unlike_sites_e": {"Au1": -1.81, "Au2": -1.83, "Au3": -2.27, "Al1": 1.47, "Al2": 1.62}, "mean_basin_volumes_Å3": {"La": 22.4, "Au": 30.2, "Zn": 14.9, "Al": 9.2}}, "ground_state": {"method": "r²SCAN", "program": "our DFT code", "energy_above_hull_meV_per_atom": 7, "magnetic_order": "none"}, "run_times": {"this_property": ["Our DFT code, r²SCAN single point with Bader charges (10 atoms, 432 k-points): 59 s on 4 vCPUs (AMD EPYC)."]}}